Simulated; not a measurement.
{"formula": "Ca2GeN2", "space_group": "Cmce", "property": "band gap", "method": {"name": "HSE06, without phonons or spin–orbit coupling", "program": "dft", "known_error": "In our tests HSE06 closed several narrow gaps, of up to 0.3 eV, and an optical one of 0.75 eV. A zero can also be false where the real crystal has a lower symmetry."}, "notes": ["The calculation keeps the crystal's symmetry, so it could miss a gap that needs orbitals or charges to order, or atoms to pair."], "caution": "The crystal's structure or ground state is in some doubt; see the notes after the results.", "structure": {"cell": {"a": 5.025, "b": 10.839, "c": 11.519}, "sites": [["Ca", "8f", 0, 0.045, 0.1409], ["Ca", "8f", 0, 0.1424, 0.5536], ["Ge", "8f", 0, 0.2397, 0.3154], ["N", "8f", 0, 0.0721, 0.3573], ["N", "8f", 0, 0.157, 0.9429]], "relaxed_in": "r²SCAN", "starting_structure": "a guess, made by putting other elements into another crystal's structure, and relaxing or resizing it with learned potentials"}, "values": {"band_gap_eV": 0.0}, "ground_state": {"method": "r²SCAN", "program": "dft", "energy_above_hull_meV_per_atom": 6, "band_gap_eV": 0.0, "magnetic_order": "none"}, "notes_on_the_results": {"notes": ["The bands touch, cross or nearly do, so any gap is under 0.05 eV.", "The band edges aren't followed once the gap has closed, so how far the bands overlap or have crossed is unknown.", "The remaining notes are on the crystal's structure and ground state.", "The crystal lies 6 meV per atom above another structure of this formula, one from the Materials Project in space group P4_2/mbc.", "The ground state's bands, in r²SCAN, touch or overlap only slightly, and that functional can close a real gap."]}, "run_times": {"this_property": ["HSE06 single point with band energies, 2 runs (20 atoms, 81 k-points): 49 s (bands at 9 k-points) and 54 s (bands at 11 k-points) on 16 vCPUs (AMD EPYC)."]}}